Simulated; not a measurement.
{"series": "dissociative adsorption, as the crystal changes (reaction: Ga(CH₃)₃(g) → Ga(CH₃)₂* + CH₃*; face: (10-10); cover of the other sites: none; site: two top atoms that face each other across a trough)", "what_changes": "the crystal", "about": "These values are gathered from the members' own records, and the series may have further members that aren't given here. A pair of members is compared in the methods that have both. The methods disagree on it if two put it in opposite orders, each by more than any stated margin, and it's otherwise too close to tell if one is within that margin. Signs are counted likewise. A percentage is null where the mean size is within the margin. Agreement between methods doesn't show that they're right.", "quantities": [{"quantity": "the barrier from the lowest earlier minimum on the surface to the saddle, in eV", "methods_and_checks": ["Plane-wave PAW DFT on slabs in the DFT code, with no zero-point terms. A learned potential proposed the structures, r²SCAN+rVV10 converged them, and any other method is a single point on those. This sort of step missed our check against measurements. Against 3 measured activation energies of hydrides' and HCl's sticking on Si(001) and Ge(001), with zero-point terms added and the lowest of our mechanisms for each, r²SCAN+rVV10 was off by 0.33 eV on average (98% of their mean size), and too low in each. On the same structures the error was 0.26 eV (77%) in HSE06-D3(BJ), 0.21 eV (62%) in rev-vdW-DF2, 0.19 eV (57%) in RPBE. An apparent activation energy of sticking is only a rough measure of the saddle's energy from the gas. RPBE has no dispersion term, so can put a state that dispersion binds, as it does a large adsorbed molecule, far too high. The methods' agreement is therefore also counted without it."], "members": [{"member": "AlN, at two top atoms that face each other across a trough (bare Al and bare N)", "note": "Its own record lists a doubt. Its path starts with one bond already parted, for which no saddle was located. Its saddle is very loose, or another motion's.", "r²SCAN+rVV10": 0.06, "HSE06-D3(BJ)": 0.06, "rev-vdW-DF2": 0.05, "RPBE": 0.06, "ωB97M-V": 0.03}, {"member": "GaN, at two top atoms that face each other across a trough (bare Ga and bare N)", "r²SCAN+rVV10": 0.02, "HSE06-D3(BJ)": 0.02, "rev-vdW-DF2": 0.02, "RPBE": 0.01, "ωB97M-V": 0.03}, {"member": "InN, at two top atoms that face each other across a trough (bare In and bare N)", "r²SCAN+rVV10": 0.02, "HSE06-D3(BJ)": 0.04, "rev-vdW-DF2": 0.02, "RPBE": 0.02}], "agreement": {"margin": 0.03, "all methods but RPBE": {"on_each_member's_sign": {"agree": 0, "disagree": 0, "too_close_to_tell": 3}, "on_each_pair's_order": {"agree": 0, "disagree": 0, "too_close_to_tell": 3}}, "all methods": {"on_each_member's_sign": {"agree": 0, "disagree": 0, "too_close_to_tell": 3}, "on_each_pair's_order": {"agree": 0, "disagree": 0, "too_close_to_tell": 3}}, "HSE06-D3(BJ) against r²SCAN+rVV10": {"on_each_member's_sign": {"agree": 1, "disagree": 0, "too_close_to_tell": 2}, "on_each_pair's_order": {"agree": 1, "disagree": 0, "too_close_to_tell": 2}, "mean_difference": 0.00667, "mean_absolute_difference_as_percent_of_the_mean_size": 20.0, "mean_absolute_difference_in_changes_between_members_as_percent_of_their_mean_size": null}, "rev-vdW-DF2 against r²SCAN+rVV10": {"on_each_member's_sign": {"agree": 1, "disagree": 0, "too_close_to_tell": 2}, "on_each_pair's_order": {"agree": 0, "disagree": 0, "too_close_to_tell": 3}, "mean_difference": -0.00333, "mean_absolute_difference_as_percent_of_the_mean_size": 10.0, "mean_absolute_difference_in_changes_between_members_as_percent_of_their_mean_size": null}, "ωB97M-V against r²SCAN+rVV10": {"on_each_member's_sign": {"agree": 0, "disagree": 0, "too_close_to_tell": 2}, "on_each_pair's_order": {"agree": 0, "disagree": 0, "too_close_to_tell": 1}, "mean_difference": -0.01, "mean_absolute_difference_as_percent_of_the_mean_size": 50.0, "mean_absolute_difference_in_changes_between_members_as_percent_of_their_mean_size": 100.0}, "RPBE against r²SCAN+rVV10": {"on_each_member's_sign": {"agree": 1, "disagree": 0, "too_close_to_tell": 2}, "on_each_pair's_order": {"agree": 2, "disagree": 0, "too_close_to_tell": 1}, "mean_difference": -0.00333, "mean_absolute_difference_as_percent_of_the_mean_size": 10.0, "mean_absolute_difference_in_changes_between_members_as_percent_of_their_mean_size": null}}}, {"quantity": "the largest rise on the whole way from the reactants to the products, any desorption included, in eV", "methods_and_checks": ["Plane-wave PAW DFT on slabs in the DFT code, with no zero-point terms. A learned potential proposed the structures, r²SCAN+rVV10 converged them, and any other method is a single point on those. This sort of step missed our check against measurements. Against 3 measured activation energies of hydrides' and HCl's sticking on Si(001) and Ge(001), with zero-point terms added and the lowest of our mechanisms for each, r²SCAN+rVV10 was off by 0.33 eV on average (98% of their mean size), and too low in each. On the same structures the error was 0.26 eV (77%) in HSE06-D3(BJ), 0.21 eV (62%) in rev-vdW-DF2, 0.19 eV (57%) in RPBE. An apparent activation energy of sticking is only a rough measure of the saddle's energy from the gas. RPBE has no dispersion term, so can put a state that dispersion binds, as it does a large adsorbed molecule, far too high. The methods' agreement is therefore also counted without it."], "members": [{"member": "AlN, at two top atoms that face each other across a trough (bare Al and bare N)", "note": "Its own record lists a doubt. Its path starts with one bond already parted, for which no saddle was located. Its saddle is very loose, or another motion's.", "r²SCAN+rVV10": 0.06, "HSE06-D3(BJ)": 0.06, "rev-vdW-DF2": 0.05, "RPBE": 0.06, "ωB97M-V": 0.03}, {"member": "GaN, at two top atoms that face each other across a trough (bare Ga and bare N)", "r²SCAN+rVV10": 0.02, "HSE06-D3(BJ)": 0.02, "rev-vdW-DF2": 0.02, "RPBE": 0.01, "ωB97M-V": 0.03}, {"member": "InN, at two top atoms that face each other across a trough (bare In and bare N)", "r²SCAN+rVV10": 0.02, "HSE06-D3(BJ)": 0.04, "rev-vdW-DF2": 0.02, "RPBE": 0.02}], "agreement": {"margin": 0.03, "all methods but RPBE": {"on_each_member's_sign": {"agree": 0, "disagree": 0, "too_close_to_tell": 3}, "on_each_pair's_order": {"agree": 0, "disagree": 0, "too_close_to_tell": 3}}, "all methods": {"on_each_member's_sign": {"agree": 0, "disagree": 0, "too_close_to_tell": 3}, "on_each_pair's_order": {"agree": 0, "disagree": 0, "too_close_to_tell": 3}}, "HSE06-D3(BJ) against r²SCAN+rVV10": {"on_each_member's_sign": {"agree": 1, "disagree": 0, "too_close_to_tell": 2}, "on_each_pair's_order": {"agree": 1, "disagree": 0, "too_close_to_tell": 2}, "mean_difference": 0.00667, "mean_absolute_difference_as_percent_of_the_mean_size": 20.0, "mean_absolute_difference_in_changes_between_members_as_percent_of_their_mean_size": null}, "rev-vdW-DF2 against r²SCAN+rVV10": {"on_each_member's_sign": {"agree": 1, "disagree": 0, "too_close_to_tell": 2}, "on_each_pair's_order": {"agree": 0, "disagree": 0, "too_close_to_tell": 3}, "mean_difference": -0.00333, "mean_absolute_difference_as_percent_of_the_mean_size": 10.0, "mean_absolute_difference_in_changes_between_members_as_percent_of_their_mean_size": null}, "ωB97M-V against r²SCAN+rVV10": {"on_each_member's_sign": {"agree": 0, "disagree": 0, "too_close_to_tell": 2}, "on_each_pair's_order": {"agree": 0, "disagree": 0, "too_close_to_tell": 1}, "mean_difference": -0.01, "mean_absolute_difference_as_percent_of_the_mean_size": 50.0, "mean_absolute_difference_in_changes_between_members_as_percent_of_their_mean_size": 100.0}, "RPBE against r²SCAN+rVV10": {"on_each_member's_sign": {"agree": 1, "disagree": 0, "too_close_to_tell": 2}, "on_each_pair's_order": {"agree": 2, "disagree": 0, "too_close_to_tell": 1}, "mean_difference": -0.00333, "mean_absolute_difference_as_percent_of_the_mean_size": 10.0, "mean_absolute_difference_in_changes_between_members_as_percent_of_their_mean_size": null}}}, {"quantity": "the saddle's energy from the gas, in eV", "methods_and_checks": ["Plane-wave PAW DFT on slabs in the DFT code, with no zero-point terms. A learned potential proposed the structures, r²SCAN+rVV10 converged them, and any other method is a single point on those. This sort of step missed our check against measurements. Against 3 measured activation energies of hydrides' and HCl's sticking on Si(001) and Ge(001), with zero-point terms added and the lowest of our mechanisms for each, r²SCAN+rVV10 was off by 0.33 eV on average (98% of their mean size), and too low in each. On the same structures the error was 0.26 eV (77%) in HSE06-D3(BJ), 0.21 eV (62%) in rev-vdW-DF2, 0.19 eV (57%) in RPBE. An apparent activation energy of sticking is only a rough measure of the saddle's energy from the gas. RPBE has no dispersion term, so can put a state that dispersion binds, as it does a large adsorbed molecule, far too high. The methods' agreement is therefore also counted without it."], "members": [{"member": "AlN, at two top atoms that face each other across a trough (bare Al and bare N)", "note": "Its own record lists a doubt. Its path starts with one bond already parted, for which no saddle was located. Its saddle is very loose, or another motion's.", "r²SCAN+rVV10": -2.04, "HSE06-D3(BJ)": -2.23, "rev-vdW-DF2": -1.78, "RPBE": -0.7, "ωB97M-V": -2.1}, {"member": "GaN, at two top atoms that face each other across a trough (bare Ga and bare N)", "r²SCAN+rVV10": -1.65, "HSE06-D3(BJ)": -1.77, "rev-vdW-DF2": -1.33, "RPBE": -0.14, "ωB97M-V": -1.72}, {"member": "InN, at two top atoms that face each other across a trough (bare In and bare N)", "r²SCAN+rVV10": -1.92, "HSE06-D3(BJ)": -1.99, "rev-vdW-DF2": -1.51, "RPBE": -0.38}], "agreement": {"margin": 0.03, "all methods but RPBE": {"on_each_member's_sign": {"agree": 3, "disagree": 0}, "on_each_pair's_order": {"agree": 3, "disagree": 0}}, "all methods": {"on_each_member's_sign": {"agree": 3, "disagree": 0}, "on_each_pair's_order": {"agree": 3, "disagree": 0}}, "HSE06-D3(BJ) against r²SCAN+rVV10": {"on_each_member's_sign": {"agree": 3, "disagree": 0}, "on_each_pair's_order": {"agree": 3, "disagree": 0}, "mean_difference": -0.127, "mean_absolute_difference_as_percent_of_the_mean_size": 6.8, "mean_absolute_difference_in_changes_between_members_as_percent_of_their_mean_size": 30.8}, "rev-vdW-DF2 against r²SCAN+rVV10": {"on_each_member's_sign": {"agree": 3, "disagree": 0}, "on_each_pair's_order": {"agree": 3, "disagree": 0}, "mean_difference": 0.33, "mean_absolute_difference_as_percent_of_the_mean_size": 17.6, "mean_absolute_difference_in_changes_between_members_as_percent_of_their_mean_size": 38.5}, "ωB97M-V against r²SCAN+rVV10": {"on_each_member's_sign": {"agree": 2, "disagree": 0}, "on_each_pair's_order": {"agree": 1, "disagree": 0}, "mean_difference": -0.065, "mean_absolute_difference_as_percent_of_the_mean_size": 3.5, "mean_absolute_difference_in_changes_between_members_as_percent_of_their_mean_size": 2.6}, "RPBE against r²SCAN+rVV10": {"on_each_member's_sign": {"agree": 3, "disagree": 0}, "on_each_pair's_order": {"agree": 3, "disagree": 0}, "mean_difference": 1.46, "mean_absolute_difference_as_percent_of_the_mean_size": 78.3, "mean_absolute_difference_in_changes_between_members_as_percent_of_their_mean_size": 51.3}}}, {"quantity": "the reaction energy, in eV", "methods_and_checks": ["Plane-wave PAW DFT on slabs in the DFT code, with no zero-point terms. A learned potential proposed the structures, r²SCAN+rVV10 converged them, and any other method is a single point on those. This sort of step missed our check against measurements. Against 3 measured activation energies of hydrides' and HCl's sticking on Si(001) and Ge(001), with zero-point terms added and the lowest of our mechanisms for each, r²SCAN+rVV10 was off by 0.33 eV on average (98% of their mean size), and too low in each. On the same structures the error was 0.26 eV (77%) in HSE06-D3(BJ), 0.21 eV (62%) in rev-vdW-DF2, 0.19 eV (57%) in RPBE. An apparent activation energy of sticking is only a rough measure of the saddle's energy from the gas. RPBE has no dispersion term, so can put a state that dispersion binds, as it does a large adsorbed molecule, far too high. The methods' agreement is therefore also counted without it."], "members": [{"member": "AlN, at two top atoms that face each other across a trough (bare Al and bare N)", "note": "Its own record lists a doubt.", "r²SCAN+rVV10": -2.55, "HSE06-D3(BJ)": -2.77, "rev-vdW-DF2": -2.22, "RPBE": -1.16, "ωB97M-V": -2.55}, {"member": "GaN, at two top atoms that face each other across a trough (bare Ga and bare N)", "r²SCAN+rVV10": -2.01, "HSE06-D3(BJ)": -2.12, "rev-vdW-DF2": -1.73, "RPBE": -0.66, "ωB97M-V": -2.06}, {"member": "InN, at two top atoms that face each other across a trough (bare In and bare N)", "r²SCAN+rVV10": -2.13, "HSE06-D3(BJ)": -2.24, "rev-vdW-DF2": -1.82, "RPBE": -0.82}], "agreement": {"margin": 0.03, "all methods but RPBE": {"on_each_member's_sign": {"agree": 3, "disagree": 0}, "on_each_pair's_order": {"agree": 3, "disagree": 0}}, "all methods": {"on_each_member's_sign": {"agree": 3, "disagree": 0}, "on_each_pair's_order": {"agree": 3, "disagree": 0}}, "HSE06-D3(BJ) against r²SCAN+rVV10": {"on_each_member's_sign": {"agree": 3, "disagree": 0}, "on_each_pair's_order": {"agree": 3, "disagree": 0}, "mean_difference": -0.147, "mean_absolute_difference_as_percent_of_the_mean_size": 6.6, "mean_absolute_difference_in_changes_between_members_as_percent_of_their_mean_size": 20.4}, "rev-vdW-DF2 against r²SCAN+rVV10": {"on_each_member's_sign": {"agree": 3, "disagree": 0}, "on_each_pair's_order": {"agree": 3, "disagree": 0}, "mean_difference": 0.307, "mean_absolute_difference_as_percent_of_the_mean_size": 13.8, "mean_absolute_difference_in_changes_between_members_as_percent_of_their_mean_size": 9.3}, "ωB97M-V against r²SCAN+rVV10": {"on_each_member's_sign": {"agree": 2, "disagree": 0}, "on_each_pair's_order": {"agree": 1, "disagree": 0}, "mean_difference": -0.025, "mean_absolute_difference_as_percent_of_the_mean_size": 1.1, "mean_absolute_difference_in_changes_between_members_as_percent_of_their_mean_size": 9.3}, "RPBE against r²SCAN+rVV10": {"on_each_member's_sign": {"agree": 3, "disagree": 0}, "on_each_pair's_order": {"agree": 3, "disagree": 0}, "mean_difference": 1.35, "mean_absolute_difference_as_percent_of_the_mean_size": 60.5, "mean_absolute_difference_in_changes_between_members_as_percent_of_their_mean_size": 14.8}}}, {"quantity": "the adsorption energy, in eV", "methods_and_checks": ["Plane-wave PAW DFT on slabs in the DFT code, with no zero-point terms. A learned potential proposed the structures, r²SCAN+rVV10 converged them, and any other method is a single point on those. This sort of step missed our check against measurements. Against 3 measured activation energies of hydrides' and HCl's sticking on Si(001) and Ge(001), with zero-point terms added and the lowest of our mechanisms for each, r²SCAN+rVV10 was off by 0.33 eV on average (98% of their mean size), and too low in each. On the same structures the error was 0.26 eV (77%) in HSE06-D3(BJ), 0.21 eV (62%) in rev-vdW-DF2, 0.19 eV (57%) in RPBE. An apparent activation energy of sticking is only a rough measure of the saddle's energy from the gas. RPBE has no dispersion term, so can put a state that dispersion binds, as it does a large adsorbed molecule, far too high. The methods' agreement is therefore also counted without it."], "members": [{"member": "GaN, at two top atoms that face each other across a trough (bare Ga and bare N)", "r²SCAN+rVV10": -1.67, "HSE06-D3(BJ)": -1.79, "rev-vdW-DF2": -1.35, "RPBE": -0.15, "ωB97M-V": -1.75}, {"member": "InN, at two top atoms that face each other across a trough (bare In and bare N)", "r²SCAN+rVV10": -1.94, "HSE06-D3(BJ)": -2.03, "rev-vdW-DF2": -1.54, "RPBE": -0.4}], "agreement": {"margin": 0.03, "all methods but RPBE": {"on_each_member's_sign": {"agree": 2, "disagree": 0}, "on_each_pair's_order": {"agree": 1, "disagree": 0}}, "all methods": {"on_each_member's_sign": {"agree": 2, "disagree": 0}, "on_each_pair's_order": {"agree": 1, "disagree": 0}}, "HSE06-D3(BJ) against r²SCAN+rVV10": {"on_each_member's_sign": {"agree": 2, "disagree": 0}, "on_each_pair's_order": {"agree": 1, "disagree": 0}, "mean_difference": -0.105, "mean_absolute_difference_as_percent_of_the_mean_size": 5.8, "mean_absolute_difference_in_changes_between_members_as_percent_of_their_mean_size": 11.1}, "rev-vdW-DF2 against r²SCAN+rVV10": {"on_each_member's_sign": {"agree": 2, "disagree": 0}, "on_each_pair's_order": {"agree": 1, "disagree": 0}, "mean_difference": 0.36, "mean_absolute_difference_as_percent_of_the_mean_size": 19.9, "mean_absolute_difference_in_changes_between_members_as_percent_of_their_mean_size": 29.6}, "RPBE against r²SCAN+rVV10": {"on_each_member's_sign": {"agree": 2, "disagree": 0}, "on_each_pair's_order": {"agree": 1, "disagree": 0}, "mean_difference": 1.53, "mean_absolute_difference_as_percent_of_the_mean_size": 84.8, "mean_absolute_difference_in_changes_between_members_as_percent_of_their_mean_size": 7.4}}}]}